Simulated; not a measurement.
{"material": "amorphous Ga₇₈Sn₂₂ oxide", "nominal_atomic_percent": {"Ga": 29.89, "O": 61.69, "Sn": 8.43}, "how_its_cells_were_made": "The learned potential PET-MAD-S 1.6 cooled 6 melts of about 100 atoms (starting temperature 3100 to 3900 K) at 69 to 85 K/ps, with its pressure corrected to DFT's, to 45% of their starting temperature, and then to 300 K in a few ps. VASP, in r²SCAN+rVV10 without spin, then relaxed each glass's atoms and volume at 0 K. Springs kept the hot anions from pairing. So fast a quench leaves more disorder than a real glass has, and the composition may really crystallise or unmix.", "cell": "Number 6 of 6. One cell's values scatter about the glass's.", "atoms_in_the_cell": {"Ga": 30, "O": 63, "Sn": 9}, "structure": {"method": "A learned potential's quench, last relaxed in r²SCAN+rVV10 by our DFT code.", "cubic_cell_side_angstrom": 10.605, "positions_angstrom": {"Ga": [[5.24, 7.32, 3.22], [8.26, 6.58, 0.84], [6.03, 10.11, 9.59], [2.94, 5.14, 4.07], [2.48, 5.25, 8.83], [3.8, 10.21, 5.48], [9.39, 0.9, 5.74], [9.89, 7.58, 2.86], [2.25, 8.1, 3.66], [8.08, 2.73, 3.8], [3.85, 10.06, 2.13], [6.1, 4.75, 1.3], [7.76, 3.26, 9.68], [6.9, 10.22, 3.78], [0.71, 5.16, 0.88], [6.5, 8.1, 5.88], [8.17, 9.59, 8.0], [3.69, 7.0, 6.46], [6.27, 1.61, 1.46], [8.62, 9.75, 1.01], [9.7, 2.1, 1.26], [7.96, 5.84, 4.03], [0.79, 9.96, 7.34], [10.53, 7.49, 9.41], [2.7, 2.31, 7.21], [6.37, 1.58, 7.13], [5.26, 4.62, 6.9], [0.41, 3.4, 4.11], [3.29, 10.02, 8.55], [0.89, 10.2, 0.18]], "O": [[5.35, 9.13, 3.0], [5.17, 6.26, 1.7], [5.23, 0.75, 0.09], [6.4, 2.68, 3.08], [2.66, 2.53, 10.48], [3.81, 5.65, 10.01], [3.94, 1.14, 8.24], [3.45, 6.8, 3.43], [2.64, 9.71, 6.85], [0.3, 10.55, 5.15], [5.62, 2.95, 6.06], [8.34, 8.15, 1.98], [6.46, 10.44, 7.76], [4.03, 5.33, 5.62], [9.27, 3.25, 8.66], [7.15, 4.74, 7.52], [2.85, 9.87, 3.85], [7.6, 5.41, 2.23], [4.01, 3.75, 8.08], [9.79, 5.5, 7.09], [4.25, 1.27, 2.5], [8.02, 4.23, 4.88], [8.26, 0.98, 4.26], [0.09, 8.09, 7.63], [10.23, 2.71, 5.63], [1.57, 3.77, 8.09], [2.0, 4.61, 2.06], [3.2, 1.63, 5.55], [9.57, 10.49, 7.35], [3.37, 8.54, 1.2], [7.54, 7.93, 7.45], [5.48, 0.42, 4.98], [9.88, 0.32, 2.02], [0.72, 8.67, 2.87], [4.66, 8.46, 5.81], [7.91, 2.35, 0.68], [1.89, 7.62, 5.35], [2.02, 0.18, 1.52], [0.06, 3.5, 0.35], [6.36, 2.41, 8.85], [1.47, 2.12, 3.22], [8.06, 1.97, 6.66], [1.22, 4.93, 4.76], [6.45, 7.44, 10.34], [7.06, 4.88, 10.27], [5.25, 6.43, 7.59], [8.85, 6.68, 9.67], [1.65, 9.66, 9.21], [1.2, 1.29, 7.74], [7.84, 9.84, 9.88], [3.88, 3.7, 3.42], [10.24, 8.84, 0.12], [6.41, 6.71, 4.54], [7.66, 9.18, 5.04], [1.08, 6.09, 9.92], [9.62, 3.16, 2.85], [5.11, 3.25, 0.87], [9.54, 6.75, 4.46], [2.25, 6.43, 7.47], [10.04, 6.22, 1.61], [4.59, 8.96, 9.28], [7.17, 0.04, 1.95], [10.41, 1.06, 10.31]], "Sn": [[7.04, 6.4, 8.69], [2.88, 2.78, 1.86], [0.89, 0.14, 3.28], [4.46, 7.35, 0.08], [4.51, 2.5, 9.65], [0.49, 2.53, 9.2], [8.85, 3.83, 6.73], [4.81, 2.23, 4.38], [0.51, 6.55, 6.21]]}}, "density": {"method": "The volume that VASP's r²SCAN+rVV10 gave after the learned potential's quench.", "known_error": "It was 4% from the measured density (root mean square) in 45 oxide glasses and dense films.", "g_per_cm3": 5.8}, "thermal_conductivity": {"method": "Calculated by the harmonic theory of Allen and Feldman, in r²SCAN+rVV10 without spin, by our plane-wave PAW DFT code. That relaxed the cell's atoms again at its volume, to 0.003 eV/Å, and found its force constants by perturbation theory, at 500 eV and Γ. They were interpolated to 4×4×4 wavevectors, with the long-ranged forces of the Born charges. A mode's diffusivity sums its couplings to the others by the heat flux, and we gave that sum's delta function a Gaussian's standard deviation of 1.1 meV, which is four spacings of the lower half of the modes. The modes have Bose–Einstein statistics, and the structure is frozen at every temperature. Anharmonicity, the long free paths of sound waves, any electrons' heat and a film's interfaces are left out.", "known_error": "It usually reads low, and it failed its check on films. For about 55 bulk oxide glasses at room temperature, it gave a median 0.8 of the measured value, and 0.65 to 1.1 for eight in ten. About a quarter of those were measured as diffusivities, which we multiplied by our own heat capacities. For 19 oxide and nitride films the median was 0.8 too, but that range was 0.5 to 1.6, and it predicted the changes between one laboratory's films no better than assuming none. In–Zn and In–Ga–Zn oxides read 0.45 to 0.75, and no oxide of Hf or Zr could be checked. Other temperatures are nearly unchecked, and the cold values can be much lower still, as Si₃N₄'s was at 100 K.", "at_300_k_w_per_m_k": 0.874, "along_x_y_and_z_at_300_k_w_per_m_k": [0.858, 0.87, 0.893], "by_temperature_w_per_m_k": {"100 K": 0.475, "150 K": 0.637, "200 K": 0.745, "250 K": 0.82, "300 K": 0.874, "400 K": 0.94, "500 K": 0.976, "600 K": 0.998}}, "dielectric_response": {"method": "Perturbation theory in r²SCAN+rVV10 by our DFT code, on a shifted 2×2×2 mesh, with the ions' part from the harmonic modes at Γ. One soft mode can dominate that part in a cell.", "known_error": "These weren't themselves checked against measurements. In 356 oxide cells both constants were a median 2% above those of a method in VASP, whose static constant erred by about 25% against measured oxides. That one was 1.6 to 1.8 times too high for five of nine films with much La or Zr, and only 0.4 to 0.6 of the four highest measured constants, those of Nb₂O₅, SrTa₂O₆, LaLuO₃ and a bismuth borate.", "electronic_dielectric_constant": 3.87, "static_dielectric_constant": 13.8, "mean_born_charges_e": {"Ga": 3.03, "O": -2.02, "Sn": 4.04}}, "run_times": ["r²SCAN+rVV10 relaxation, perturbation theory with a field and Allen–Feldman sums in our DFT code (102 atoms): 711 s on 16 vCPUs (AMD EPYC)."]}